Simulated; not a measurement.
{"formula": "VMoTe4", "space_group": "Cm", "property": "relaxed structure and formation energy", "method": {"name": "r²SCAN+rVV10", "program": "dft", "known_error": "On layered crystals in our tests, it missed measured formation enthalpies by 0.08 eV per atom and volumes by 1.9% on average. Its competing phases and elements may have used any of our builds. Put on one zero, their energies agreed within 0.13 meV per atom in nine of ten, but about one magnetic run in fifty ended in another state."}, "notes": ["A learned potential took the relaxation's first steps, and DFT finished it. No distortion of lower symmetry was looked for, except any that an order of spins or orbitals brings, so the crystal may be unstable against one.", "The values with spin–orbit coupling rest on a further run, with no atom moved and the spins started along c. All the others leave it out.", "The hull is built from a list of measured and predicted phases of these elements, in the same method. Most of those were relaxed by a learned potential and then loosely by DFT, which in a few left the potential's cell as it was.", "In our tests the cohesive energies of 22 transition metals missed by 0.4 eV per atom on average, and a compound carries its elements' errors in proportion.", "The states at the Fermi level are averaged over about 0.1 eV.", "A label such as Te1 counts that element's sites, in the structure's order.", "The formation energy is relative to bcc V, bcc Mo and trigonal Te.", "r²SCAN+rVV10 can give a metal moments that are too large, or that the real one lacks, and can choose the wrong order."], "structure": {"cell": {"a": 14.279, "b": 3.498, "c": 6.411, "beta": 110.91}, "sites": [["V", "2a", 0, 0, 0], ["Mo", "2a", 0.4864, 0, 0.6254], ["Te", "2a", 0.0963, 0, 0.465], ["Te", "2a", 0.3925, 0, 0.1564], ["Te", "2a", 0.6424, 0, 0.0126], ["Te", "2a", 0.8423, 0, 0.6199]], "relaxed_in": "r²SCAN+rVV10", "before_relaxation": {"source": "a calculated one from the Alexandria database", "space_group": "Cm", "cell": {"a": 14.457, "b": 3.503, "c": 6.445, "beta": 109.96}, "sites": [["V", "2a", 0, 0, 0], ["Mo", "2a", 0.4861, 0, 0.6291], ["Te", "2a", 0.094, 0, 0.4595], ["Te", "2a", 0.3948, 0, 0.1635], ["Te", "2a", 0.6411, 0, 0.0113], ["Te", "2a", 0.8435, 0, 0.6278]]}}, "values": {"formation_energy_eV_per_atom": -0.333, "energy_above_hull_meV_per_atom": 93, "cohesive_energy_eV_per_atom": 3.83, "band_gap_eV": 0.0, "states_at_fermi_level_per_eV_per_atom": 0.31, "unenhanced_sommerfeld_coefficient_mJ_per_K2_per_mol_of_atoms": 0.74, "density_g_per_cm3": 7.3, "volume_Å3_per_atom": 24.93, "magnetic_order": "antiferromagnetic", "kind_of_order_is_decided_in_this_method": true, "net_moment_μB_per_formula_unit": 0.0, "formation_energy_with_spin_orbit_eV_per_atom": -0.329, "band_gap_with_spin_orbit_eV": 0.0, "states_at_fermi_level_with_spin_orbit_per_eV_per_atom": 0.34, "dimensions_of_bonding": 2, "is_polar": true, "nearest_neighbours_Å": {"V–Te": 2.66, "Mo–Te": 2.68}, "neighbours": {"V": "6 Te (3 at 2.66, 2 at 2.74 and 1 at 2.80 Å) and 2 Mo at 2.92 Å [VTe₆ octahedron, angles 75 to 115°]", "Mo": "6 Te at 2.68 to 2.82 Å and 2 V at 2.92 Å [MoTe₆ octahedron, angles 74 to 113°]", "Te1": "2 Mo at 2.78 Å and 1 V at 2.80 Å", "Te2": "2 V at 2.74 Å and 1 Mo at 2.82 Å", "Te3": "2 V at 2.66 Å and 1 Mo at 2.68 Å", "Te4": "1 V at 2.66 Å and 2 Mo at 2.69 Å"}, "shortest_distances_of_other_pairs_Å": {"V–V": 3.5, "Mo–Mo": 3.5}, "lowest_mixture_of_other_formulas": [{"formula": "MoTe2", "space_group": "P6_3/mmc", "share_of_atoms": 0.5, "formation_energy_eV_per_atom": -0.306, "structure_is_from": "the Materials Project"}, {"formula": "VTe2", "space_group": "Pa-3", "share_of_atoms": 0.5, "formation_energy_eV_per_atom": -0.547, "structure_is_by_analogy": true}], "energy_above_that_mixture_meV_per_atom": 93}, "notes_on_the_results": {"notes": ["Through its 6 Te, V shares edges with 2 V and 4 Mo. Through its 6 Te, Mo shares edges with 4 V and 2 Mo.", "The strongest bonds, judged by their lengths, form layers, and the shortest contact between those is Te–Te at 3.73 Å.", "Another structure of this formula, one from OQMD in space group P-6m2, lies 23 meV per atom below the crystal. That structure has a formation energy of −0.356 eV per atom and 26.1 Å³ per atom, and is listed with 6 atoms in its primitive cell. On its own mesh of k-points, that structure's gap is 0.2 eV in r²SCAN+rVV10 (a full calculation may find another magnetic order, and a gap that differs by about 1 eV)."]}, "run_times": {"relaxation_and_ground_state": ["The learned potential PET-OMat, first guess at the structure, which DFT may not use (6 atoms): 10 s on 4 vCPUs (AMD EPYC).", "r²SCAN+rVV10 single point, 2 runs (6 atoms): 18 s (405 k-points, light settings) and 20 s (60 k-points, spin-polarised) on 4 vCPUs (AMD EPYC).", "r²SCAN+rVV10 single point, 13 runs (spin-polarised, light settings): from 12 s (6 atoms, 384 k-points) to 4.0 min (24 atoms, 100 k-points) on 16 vCPUs, summing to 11 min.", "r²SCAN+rVV10 relaxation, 10 runs: from 19 s (6 atoms, 288 k-points, 7 steps) to 5.0 min (24 atoms, 192 k-points, spin-polarised, 5 steps) on 16 vCPUs, summing to 21 min.", "r²SCAN+rVV10 single point, 2 runs (12 atoms, spin-polarised, light settings): 2.4 min (200 k-points) and 2.6 min (192 k-points) on 16 vCPUs (AMD EPYC).", "r²SCAN+rVV10 single point with band energies (12 atoms, 384 k-points, bands at 232 k-points, spin-polarised): 92 s on 16 vCPUs (AMD EPYC).", "r²SCAN+rVV10 single point with density of states (12 atoms, 80 k-points, 640-point k-mesh for the density of states, spin-polarised): 39 s on 16 vCPUs (AMD EPYC).", "r²SCAN+rVV10+SOC single point with density of states (12 atoms, 80 k-points, 640-point k-mesh for the density of states): 1.7 min on 16 vCPUs (AMD EPYC).", "Together these used 11 vCPU-hours."]}}